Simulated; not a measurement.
{"formula": "SnF3", "space_group": "Fm-3m", "property": "electric field gradients and quadrupole couplings", "method": {"name": "r²SCAN", "program": "dft", "known_error": "In our tests on 74 crystals, 83 quadrupole couplings of various elements lay typically 10% from the measured ones, and within 25% four times in five, though small ones can be far off."}, "notes": ["The gradients are for atoms at rest. Vzz is the tensor's principal value of largest size. A site's number counts its element's sites in the structure's order.", "Spin–orbit coupling is left out, which can move the gradients at and beside Sn. In our tests it moved some heavy elements' by next to nothing, and Bi's in Bi₂Se₃ by over half.", "The remaining notes are on the crystal's structure and ground state.", "A real form can lie above another if it is made at high pressure or temperature. DFT can also misrank two forms, as r²SCAN puts rutile above anatase, and hcp Co above bcc.", "The gap of a halide in r²SCAN is typically 25 to 35% too narrow, by our tests."], "caution": "The crystal's structure or ground state is in some doubt; see the notes after the results.", "values": {"sites": {"Sn1": {"Vzz_1e21_V_per_m2": 0.0}, "Sn2": {"Vzz_1e21_V_per_m2": 0.0}, "F": {"Vzz_1e21_V_per_m2": 13.8, "asymmetry": 0.0, "Vzz_axis": "along ⟨100⟩ (towards a neighbouring Sn)"}}}, "structure": {"cell": {"a": 8.703}, "sites": [["Sn", "4a", 0, 0, 0], ["Sn", "4b", 0.5, 0.5, 0.5], ["F", "24e", 0.2273, 0, 0]], "relaxed_in": "r²SCAN", "starting_structure": "a calculated one from the Materials Project"}, "ground_state": {"method": "r²SCAN", "program": "dft", "energy_above_hull_meV_per_atom": 36, "magnetic_order": "none"}, "notes_on_the_results": {"notes": ["Among the atoms of F, Vzz lies along 3 different directions.", "By Löwdin's projections, F's p orbital along the axis of Vzz holds 1.74 electrons, and the two across it 1.95 each on average. These counts move charge from anions to cations, so they compare only between sites with like neighbours, and to about 0.03 electron. In our tests such counts followed large changes of a gradient, but not always those of about 10%.", "The remaining notes are on the crystal's structure and ground state.", "The crystal lies 36 meV per atom above another structure of this formula, one built by analogy with a form of SnGeF₆, in space group C2/c."]}, "run_times": {"this_property": ["r²SCAN single point with electric field gradients (8 atoms, 6×6×6 k-mesh): 5 s on 4 vCPUs (Intel Xeon).", "r²SCAN single point (8 atoms, 6×6×6 k-mesh): 4 s on 4 vCPUs (AMD EPYC).", "Together these used 36 vCPU-seconds."]}}